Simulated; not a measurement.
{"formula": "TiNbMo", "space_group": "I4mm", "property": "electric field gradients and quadrupole couplings", "method": {"name": "r²SCAN", "program": "dft", "known_error": "In our tests on 74 crystals, 83 quadrupole couplings of various elements lay typically 10% from the measured ones, and within 25% four times in five, though small ones can be far off."}, "notes": ["The gradients are for atoms at rest. Vzz is the tensor's principal value of largest size. A coupling is the size of eQVzz/h, for the isotope's tabulated quadrupole moment Q (Stone, IAEA, INDC(NDS)-0833, 2021)."], "caution": "Some of these results are doubtful; see the notes after them.", "values": {"sites": {"Ti": {"Vzz_1e21_V_per_m2": -0.44, "asymmetry": 0.0, "isotope": "49Ti", "quadrupole_coupling_size_MHz": 2.65, "highest_NQR_line_MHz": 0.569}, "Nb": {"Vzz_1e21_V_per_m2": -1.04, "asymmetry": 0.0, "Vzz_axis": "along c (towards a neighbouring Ti)", "isotope": "93Nb", "quadrupole_coupling_size_MHz": 8.06, "highest_NQR_line_MHz": 1.34}, "Mo": {"Vzz_1e21_V_per_m2": 1.05, "asymmetry": 0.0, "isotope": "95Mo", "quadrupole_coupling_size_MHz": 0.56, "highest_NQR_line_MHz": 0.168}}}, "structure": {"cell": {"a": 3.215, "c": 9.694}, "sites": [["Ti", "2a", 0, 0, 0], ["Nb", "2a", 0, 0, 0.3127], ["Mo", "2a", 0, 0, 0.6591]], "relaxed_in": "r²SCAN", "starting_structure": "a calculated one from the Alexandria database"}, "ground_state": {"method": "r²SCAN", "program": "dft", "energy_above_hull_meV_per_atom": 39, "magnetic_order": "none"}, "notes_on_the_results": {"notes": ["By Löwdin's projections, Nb's d orbitals hold 4.41 electrons, and dxy + dx²−y² − (dxz + dyz)/2 − dz² is +0.02, with z along the axis of Vzz. These counts move charge from anions to cations, so they compare only between sites with like neighbours, and to about 0.03 electron. A positive imbalance makes Vzz more positive, but uneven p orbitals, which aren't counted, often outweigh it.", "At Ti and Mo, a coarser mesh of k-points may change the gradient by up to a quarter, or by 0.04 × 10²¹ V/m² where it is small.", "The remaining notes are on the crystal's structure and ground state.", "Another structure of this formula, one from Alexandria in space group P3m1, lies 21 meV per atom below the crystal."]}, "run_times": {"this_property": ["r²SCAN single point with electric field gradients (3 atoms, 21,600 k-points): 20 s on 16 vCPUs (Intel Xeon).", "r²SCAN single point with electric field gradients (3 atoms, 7,776 k-points): 35 s on 4 vCPUs (Intel Xeon).", "r²SCAN single point (3 atoms, 4,608 k-points): 15 s on 4 vCPUs (Intel Xeon).", "Together these used 8.7 vCPU-minutes."]}}